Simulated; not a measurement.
{"formula": "Ca2Pd2Pt4P", "space_group": "I4/mmm", "property": "Bader charges", "method": {"name": "r²SCAN, with Bader's analysis of the density", "program": "our DFT code", "known_error": "In our tests on over 100 crystals, our DFT code's and VASP's mean charges of an element differed by 0.01 e in the median, and by about 0.3 e at most, in perchlorates, where our DFT code's match a calculation with all the electrons."}, "notes": ["A Bader charge is not an oxidation state: in a salt it's usually smaller, and in an alloy it also counts how the atoms share the space.", "Our own script averages the atoms' charges, and gives any maximum of the density on a bond between two like atoms of a non-metal or metalloid to those atoms.", "Electrons between the atoms, as in an electride, count as an atom's unless the density has a maximum there.", "The values leave out spin–orbit coupling."], "structure": {"cell": {"a": 5.994, "c": 8.697}, "sites": [["Ca", "4d", 0, 0.5, 0.25], ["Pd", "4e", 0, 0, 0.2659], ["Pt", "8h", 0.2673, 0.2673, 0], ["P", "2a", 0, 0, 0]], "relaxed_in": "r²SCAN", "starting_structure": "a calculated one from the Alexandria database"}, "values": {"mean_charges_e": {"Ca": 1.41, "Pd": -0.28, "Pt": -0.64, "P": 0.3}, "mean_basin_volumes_Å3": {"Ca": 11.9, "Pd": 18.3, "Pt": 21.2, "P": 10.9}}, "ground_state": {"method": "r²SCAN", "program": "our DFT code", "energy_above_hull_meV_per_atom": 40, "magnetic_order": "none"}, "run_times": {"this_property": ["Our DFT code, r²SCAN single point with Bader charges (9 atoms, 600 k-points): 31 s on 4 vCPUs (AMD EPYC)."]}}